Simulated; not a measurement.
{"formula": "BaSr3Ir", "space_group": "Pmn2_1", "property": "Mössbauer parameters", "of": {"nucleus": "193Ir"}, "method": {"name": "r²SCAN+rVV10", "program": "dft", "known_error": "These runs use's own PAW data, which differ from the ground state's."}, "notes": ["Spin–orbit coupling is left out, which can move the gradients at and beside Ir. In our tests it moved some heavy elements' by next to nothing, and Bi's in Bi₂Se₃ by over half."], "caution": "The crystal's structure or ground state is in some doubt; see the notes after the results.", "structure": {"cell": {"a": 8.54, "b": 7.46, "c": 7.089}, "sites": [["Ba", "2a", 0, 0.1811, 0], ["Sr", "2a", 0, 0.8094, 0.4705], ["Sr", "4b", 0.25, 0.3442, 0.4821], ["Ir", "2a", 0, 0.4939, 0.2269]], "relaxed_in": "r²SCAN+rVV10", "starting_structure": "a calculated one from the Alexandria database"}, "values": {"sites": {"Ir": {"isomer_shift_mm_per_s": 2.9, "quadrupole_splitting_mm_per_s": 1.81, "Vzz_1e21_V_per_m2": 11.6, "asymmetry": 0.27, "Vzz_axis": "along its bonds to Ba and Sr"}}}, "ground_state": {"method": "r²SCAN+rVV10", "program": "dft", "energy_above_hull_meV_per_atom": 22, "magnetic_order": null}, "notes_on_the_results": {"notes": ["The parameters are for atoms at rest. Velocities are for the γ ray of 73 keV. The splitting has the sign of eQVzz, for the ground level's tabulated quadrupole moment Q of +751 mb (Stone, IAEA, INDC(NDS)-0833, 2021).", "By Löwdin's projections in the DFT code, Ir's d orbitals hold 8.34 electrons, and dxy + dx²−y² − (dxz + dyz)/2 − dz² is +0.06, with z along the axis of Vzz. These counts move charge from anions to cations, so they compare only between sites with like neighbours, and to about 0.03 electron. A positive imbalance makes Vzz more positive, but uneven p orbitals, which aren't counted, often outweigh it.", "The isomer shift is against Ir metal, from the density at the nucleus by a straight line that is fitted to the measured shifts of 7 sites. So few sites make the known error itself unsure, and five of them are complex ions, which we calculated in salts of our own choice.", "The remaining notes are on the crystal's structure and ground state.", "Another structure of this formula, one from OQMD in space group P2_1, lies 6 meV per atom below the crystal."]}, "run_times": {"this_property": ["r²SCAN+rVV10 single point with electric field gradients (10 atoms, 896 k-points): 55 s on 16 vCPUs (Intel Xeon).", "r²SCAN+rVV10 single point with electric field gradients on a coarser k-mesh as a check (10 atoms, 420 k-points): 88 s on 4 vCPUs (Intel Xeon).", "r²SCAN+rVV10 single point (10 atoms, 200 k-points): 25 s on 16 vCPUs (Intel Xeon).", "Together these used 27 vCPU-minutes."]}}